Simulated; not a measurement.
{"formula": "Rb2KGaAs2", "space_group": "Ibam", "property": "effective masses", "method": {"name": "r²SCAN+rVV10 without spin–orbit coupling or phonons, as the bare bands' conductivity masses, averaged over each edge's carriers at 300 K", "program": "The DFT code and BoltzTraP2 26.3.1", "known_error": "In our tests against HSE06 with spin–orbit coupling, r²SCAN's mean masses were 8% off for the electrons of 12 semiconductors and 13% off for the holes of nine, which were mostly too light."}, "notes": ["A carrier's mass is the harmonic mean over directions.", "The distance to the next band is the least at one k-point, among the states within 0.1 eV of the edge.", "Coordinates of k are in the reciprocal axes of the conventional cell."], "caution": "The crystal's structure or ground state is in some doubt; see the notes after the results.", "values": {"electron_mass_mₑ": 0.16, "electron_masses_by_direction_mₑ": {"along a": 0.14, "along c": 0.17, "along b": 0.18}, "electron_density_of_states_mass_mₑ": 0.16, "effective_density_of_conduction_states_at_300_K_per_cm3": 1.6e+18, "conduction_bottom_at": "Γ", "distance_to_the_next_conduction_band_eV": 0.99, "hole_mass_mₑ": 1.4, "hole_masses_by_direction_mₑ": {"along c": 0.91, "along a": 1.1, "along b": 5.8}, "hole_density_of_states_mass_mₑ": 2.3, "effective_density_of_valence_states_at_300_K_per_cm3": 8.7e+19, "valence_top_at": "near k = (0, 0.44, 0)", "distance_to_the_next_valence_band_eV": 0.07}, "structure": {"cell": {"a": 7.657, "b": 14.856, "c": 6.785}, "sites": [["Rb", "8j", 0.2269, 0.3254, 0], ["K", "4a", 0, 0, 0.25], ["Ga", "4b", 0.5, 0, 0.25], ["As", "8j", 0.1803, 0.5889, 0]], "relaxed_in": "r²SCAN+rVV10", "starting_structure": "a calculated one from the Alexandria database"}, "ground_state": {"method": "r²SCAN+rVV10", "program": "dft", "energy_above_hull_meV_per_atom": 0, "magnetic_order": "none"}, "notes_on_the_results": {"notes": ["The remaining notes are on the crystal's structure and ground state.", "At its size, the gap in r²SCAN+rVV10 is typically 20 to 40% too narrow, by our tests, and can be under half the real one."]}, "run_times": {"this_property": ["r²SCAN+rVV10 single point with band energies, 6 runs (12 atoms, 72 k-points): from 9 s (bands at 30 k-points) to 39 s (bands at 320 k-points) on 16 vCPUs, summing to 1.9 min.", "BoltzTraP2, band interpolation and Boltzmann transport (12 atoms, 5 bands, 562 irreducible k-points): 14 s on 4 vCPUs (AMD EPYC).", "Together these used 31 vCPU-minutes."]}}